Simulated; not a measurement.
{"formula": "C15H14N2OS2", "space_group": "P-1", "property": "refractive index and optical absorption", "method": {"name": "r²SCAN+rVV10 by independent particles, moved to HSE06's gap, without excitons, local fields, phonons or spin–orbit coupling", "program": "dft", "known_error": "In our tests on three crystals of molecules or rare-gas atoms the refractive index was 6 to 9% too high, partly because their relaxed cells are denser than the measured ones."}, "notes": ["Local fields, which are strong in a molecule or a molecular ion, would lower the index most along its bonds, and can halve the birefringence, though they hardly changed a carbonate's.", "The onsets rest on HSE06's gap, which is too narrow in such crystals, and leave out excitons, which lower a real edge and so take back much of that error, or reverse it. In our two tests, that gap lay 0.3 and 0.4 eV above the measured edge of absorption.", "Coordinates of k are in the reciprocal axes of the conventional cell.", "The remaining notes are on the crystal's structure and ground state.", "In a crystal of molecules, the gap in r²SCAN+rVV10 was typically 35 to 45% narrower than by G₀W₀ in our tests."], "caution": "Some of these results are doubtful; see the notes after them.", "values": {"refractive_index_at_long_wavelengths": 1.87, "electronic_permittivity": 3.48, "refractive_index_at_589_nm": 1.95, "refractive_index_at_589_nm_by_polarisation": {"at 43° from a": 1.7, "at 37° from c": 1.93, "at 48° from a": 2.19}, "birefringence_at_long_wavelengths": 0.384, "birefringence_at_589_nm": 0.483, "abbe_number": 11, "onset_of_direct_absorption_at_1_per_μm_eV": 2.95, "onset_above_band_gap_eV": 0.0, "onset_of_direct_absorption_at_10_per_μm_eV": 3.12, "direct_absorption_at_589_nm_per_μm": 0, "efficiency_of_an_ideal_solar_cell_0.5_μm_thick_by_direct_absorption_percent": 4.6}, "structure": {"cell": {"a": 5.794, "b": 9.259, "c": 13.062, "alpha": 95.84, "beta": 91.79, "gamma": 91.66}, "sites": [["C", "2i", 0.0115, 0.2516, 0.0981], ["C", "2i", 0.0382, 0.0864, 0.7165], ["C", "2i", 0.0689, 0.5465, 0.1648], ["C", "2i", 0.1107, 0.5338, 0.7989], ["C", "2i", 0.1029, 0.8108, 0.4684], ["C", "2i", 0.1176, 0.2267, 0.5739], ["C", "2i", 0.1407, 0.6816, 0.8323], ["C", "2i", 0.1646, 0.3845, 0.4045], ["C", "2i", 0.1862, 0.1744, 0.667], ["C", "2i", 0.1823, 0.95, 0.3259], ["C", "2i", 0.1917, 0.3326, 0.062], ["C", "2i", 0.2204, 0.4796, 0.0955], ["C", "2i", 0.2504, 0.8985, 0.418], ["C", "2i", 0.3242, 0.7638, 0.7848], ["C", "2i", 0.4145, 0.0184, 0.1833], ["H", "2i", 0.0054, 0.8638, 0.9263], ["H", "2i", 0.0073, 0.4418, 0.4235], ["H", "2i", 0.0915, 0.049, 0.7891], ["H", "2i", 0.0921, 0.6612, 0.1898], ["H", "2i", 0.1217, 0.289, 0.3507], ["H", "2i", 0.1639, 0.7711, 0.5391], ["H", "2i", 0.2279, 0.4843, 0.7435], ["H", "2i", 0.2842, 0.4554, 0.3687], ["H", "2i", 0.3087, 0.28, 0.0078], ["H", "2i", 0.356, 0.2044, 0.7015], ["H", "2i", 0.3605, 0.5436, 0.0675], ["H", "2i", 0.3842, 0.8974, 0.9213], ["H", "2i", 0.4236, 0.9237, 0.4495], ["H", "2i", 0.4208, 0.1276, 0.3231], ["O", "2i", 0.382, 0.729, 0.6961], ["N", "2i", 0.3397, 0.0413, 0.2792], ["N", "2i", 0.4229, 0.8822, 0.845], ["S", "2i", 0.3184, 0.3366, 0.5171], ["S", "2i", 0.3293, 0.8777, 0.0981]], "relaxed_in": "r²SCAN+rVV10", "starting_structure": "a measured one from the Crystallography Open Database"}, "ground_state": {"method": "r²SCAN+rVV10", "program": "dft", "energy_above_hull_meV_per_atom": 176, "magnetic_order": "none"}, "notes_on_the_results": {"notes": ["Every transition is moved up by 0.72 eV, which makes the least direct gap 2.95 eV, as in HSE06. That is also its band gap.", "The transition across r²SCAN+rVV10's least direct gap, at the zone-boundary point k = (0.5, 0, −0.5), is weak: its Kane energy 2|p|²/m is 0.24 eV, as a mean over polarisations. The first transition at that point whose mean Kane energy is 1 eV or more lies 1.46 eV higher.", "Some polarisation reaches 1 per μm at 2.95 eV, but from 3.55 to 3.72 eV none does, and only at 4.26 eV do they all. The first polarisation lies at 42° from c and the last at 34° from a, 83° apart. In between, the strongest absorption falls back to 0.24 per μm, at 3.57 eV.", "Up to 10 eV, the mean ε₂, smoothed by 0.1 eV, has 5 peaks, of which the lowest in energy and the most prominent are 1.0 at 3.2 eV, 2.9 at 4.3 eV, 3.8 at 4.9 eV and 3.9 at 6.0 eV.", "Sunlight (AM1.5G) offers 2.2 mA/cm² above the band gap of 2.95 eV, of which a film 500 nm thick on a mirror, with no reflection at its front, absorbs 1.9. With only the radiative loss of a perfect absorber with that gap, a film's efficiency would be 4.6%.", "A weaker band lies below the main absorption, and the onset at 1 per μm may be either's.", "The remaining notes are on the crystal's structure and ground state.", "Its volume ends 7% smaller than in the measured structure from which it began. The calculation leaves out thermal and zero-point expansion."]}, "run_times": {"this_property": ["HSE06 single point with band energies (68 atoms, 16 k-points, bands at 5 k-points): 1.7 min on 32 vCPUs (Intel Xeon).", "r²SCAN+rVV10 single point with independent-particle optics (68 atoms, 24 k-points, 12-point k-mesh for the optics, 269 bands, k·p interpolation between the k-points): 28 s on 16 vCPUs (AMD EPYC).", "r²SCAN+rVV10 single point with independent-particle optics (68 atoms, 24 k-points, 1 k-point for the optics, 89 empty bands): 19 s on 16 vCPUs (AMD EPYC).", "Together these used 66 vCPU-minutes."]}}